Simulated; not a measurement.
{"material": "amorphous Ti₀.₅Y₀.₅O₁.₂₇N₀.₃₂ on monolayer MoS₂", "family": "amorphous insulators on monolayer channels", "design": {"channel": "MoS2", "host": "Y", "guest": "Ti", "share": 0.5, "nitrogen": 0.2}, "what": "one periodic stack of amorphous Ti₀.₅Y₀.₅O₁.₂₇N₀.₃₂ and monolayer MoS₂, with two interfaces", "formula": "Mo12Ti22Y22H8N14O60S24", "method": "A stack is periodic, with one perfect trigonal prismatic sheet of 12 formula units between the two faces of a film of the insulator. The film was melted and quenched alone by the learned potential PET-MAD, with every mass set to 25 u, and four hydrogens on each face, which extra anions balance (two H₂O in an oxide). Restraints kept it within 21 Å, the anions apart, and each hydrogen on an anion near its face. That potential, with D3's dispersion, laid the sheet on the film and set the stack's height. Then r²SCAN+rVV10 relaxed its atoms for up to about eight steps at Γ, and r²SCAN at one other k-point lined up the sheet and the film's middle by the potentials at their atoms. The insulator's edges are medians over 6 cells of the glass alone, which PET-MAD quenched and r²SCAN relaxed. They are from PBE0 with 1/ε∞ of exact exchange, in one snapshot of PET-MAD's zero-point and 300 K vibrations. The sheet is cut from the 2H crystal, as r²SCAN+rVV10 relaxes that. Its edges are the free sheet's in HSE06, each moved as spin–orbit coupling moves r²SCAN's. The code is our DFT code, but for the crystal, the spin–orbit shifts and the glass's ε∞, which are VASP's.", "check_against_measurements": {"summary": "This method failed its check, against 20 barriers for holes by photoemission on MoS₂ and WS₂ of one or more layers. A change of insulator was 1.31 eV off (root mean square), where 0.5 was allowed and predicting no change gives 1.28. The values were 1.0 eV off, and the worst, one each of TiO₂ and ZnO, 2.5 eV. Three changes of channel on silica were 0.95 eV off, against 0.57. Six conduction edges by internal photoemission were from 0.4 eV too low to 1.4 eV too high. These figures are from before hydrogen was tethered to the anions in the melt. The channel's gap, which the barrier for electrons subtracts, is unchecked, as are the density, the permittivity and the bonds.", "properties": {}}, "caveats": ["The barriers rest on the dipoles of the film's faces, which the potential and the assumed amount of hydrogen set, and the standard errors leave that out. The potential feels no long-range field, and nothing keeps a film unpolarised. So a stack's barriers are for the film's middle, between faces whose own can differ by 2 eV. An insulator that is grown on a sheet may meet it quite differently, and its screening of the sheet's gap isn't included.", "A stack has a gap if r²SCAN gives it over 0.3 eV at its one k-point. The others are averaged in, and the mean is unsound if they are the majority.", "By our own rule, a cell is partly crystallised if its cations' strongest Bragg peak is over half a perfect crystal's. Glassy ones have 0.15 to 0.4 of it, and some lie between.", "The hybrid's gaps of these glasses can miss those of real films by about 2 eV either way. Silica's is 9.9 eV against a measured 8.9 (Afanas'ev and Stesmans, 2000).", "The quick quench leaves defects in some films, such as molecules of water, or silicon with under four anions."], "against_photoemission": "This very pair wasn't compared. In the check's TiO₂ on monolayer MoS₂, the barrier for holes is within 0.1 eV of one group's measured value. In the check's TiO₂ on multilayer MoS₂, the barrier for holes is 2.49 eV above one group's measured value. Those two groups' measurements conflict by about 2.5 eV, once the calculated change with thickness is allowed for. Nitrogen moves the valence edge, and this design may miss by another amount.", "this_stack": {"electron_barrier_ev": 2.279, "hole_barrier_ev": -0.125, "r2scan_gap_at_one_k_point_ev": 1.002}, "mean_of_all_stacks": {"electron_barrier_ev": 2.065, "hole_barrier_ev": 0.09, "percent_with_a_gap": 100.0}, "partly_crystallised": false, "strongest_bragg_peak_of_the_cations": 0.226, "closest_pair_across_without_hydrogen": {"atoms": "S–O", "angstrom": 2.85}, "hydrogens_on_no_anion": 0, "oxygens_with_two_or_more_hydrogens": 0, "quench_ps": 13.8, "structure_from_learned_potential": {"lattice_angstrom": [[11.0, 0.0, 0.0], [-5.5, 9.526, 0.0], [0.0, 0.0, 24.505]], "sites_fractional": [["Mo", 0.1581, 0.6633, 0.0687], ["S", 0.8245, 0.3295, 0.0042], ["S", 0.8265, 0.3306, 0.1312], ["Mo", 0.3263, 0.9989, 0.0691], ["S", 0.9913, 0.6637, 0.0053], ["S", 0.9912, 0.6632, 0.1315], ["Mo", 0.1562, 0.1618, 0.0665], ["S", 0.8255, 0.8308, 0.0044], ["S", 0.8256, 0.8318, 0.1316], ["Mo", 0.3237, 0.4965, 0.0679], ["S", 0.9904, 0.1632, 0.0037], ["S", 0.992, 0.1641, 0.1306], ["Mo", 0.4942, 0.8317, 0.0699], ["S", 0.1585, 0.4977, 0.0044], ["S", 0.1568, 0.4955, 0.1314], ["Mo", 0.4913, 0.33, 0.0675], ["S", 0.1598, 0.9952, 0.0045], ["S", 0.1576, 0.9981, 0.1315], ["Mo", 0.6596, 0.6649, 0.0681], ["S", 0.3248, 0.3308, 0.0037], ["S", 0.3192, 0.327, 0.1293], ["Mo", 0.8252, 0.9977, 0.0678], ["S", 0.4921, 0.6653, 0.0056], ["S", 0.4918, 0.6617, 0.1326], ["Mo", 0.6589, 0.1641, 0.0684], ["S", 0.3294, 0.8327, 0.0074], ["S", 0.3252, 0.8313, 0.1327], ["Mo", 0.8265, 0.4962, 0.0675], ["S", 0.4922, 0.1634, 0.0048], ["S", 0.4932, 0.166, 0.1323], ["Mo", 0.9917, 0.8303, 0.0682], ["S", 0.6592, 0.4979, 0.0043], ["S", 0.6626, 0.499, 0.1299], ["Mo", 0.9913, 0.3298, 0.0674], ["S", 0.6575, 0.9967, 0.0052], ["S", 0.6609, 0.9996, 0.1322], ["N", 0.5558, 0.1328, 0.3286], ["O", 0.9476, 0.0109, 0.7437], ["O", 0.0358, 0.3323, 0.6295], ["Ti", 0.8169, 0.5589, 0.6333], ["Y", 0.8677, 0.8445, 0.6776], ["Ti", 0.7344, 0.2904, 0.3555], ["Ti", 0.8263, 0.0722, 0.3288], ["O", 0.6875, 0.1495, 0.6287], ["Y", 0.4151, 0.6998, 0.5299], ["Ti", 0.864, 0.0087, 0.5641], ["O", 0.0603, 0.7896, 0.4689], ["O", 0.5529, 0.9681, 0.4013], ["Y", 0.8252, 0.9488, 0.82], ["Y", 0.4826, 0.5902, 0.2635], ["O", 0.707, 0.7386, 0.8022], ["Y", 0.3013, 0.3357, 0.4072], ["O", 0.7835, 0.6475, 0.4096], ["O", 0.5782, 0.7516, 0.4663], ["O", 0.2738, 0.2481, 0.664], ["O", 0.6329, 0.4302, 0.6483], ["Ti", 0.9985, 0.9876, 0.3659], ["N", 0.8105, 0.9455, 0.382], ["Y", 0.4753, 0.2997, 0.8081], ["Y", 0.1196, 0.7758, 0.7226], ["O", 0.3273, 0.0141, 0.4645], ["O", 0.015, 0.4265, 0.4764], ["O", 0.2623, 0.5373, 0.2699], ["Ti", 0.2006, 0.0259, 0.8432], ["O", 0.4933, 0.1458, 0.7635], ["N", 0.2634, 0.2928, 0.4999], ["Ti", 0.2972, 0.8841, 0.6264], ["O", 0.3544, 0.1489, 0.8765], ["N", 0.4512, 0.4701, 0.7573], ["Ti", 0.268, 0.6259, 0.3289], ["N", 0.5094, 0.2504, 0.5388], ["N", 0.8639, 0.1514, 0.5283], ["Y", 0.0422, 0.6223, 0.5296], ["O", 0.6394, 0.69, 0.6871], ["O", 0.0946, 0.2782, 0.736], ["Y", 0.1197, 0.0196, 0.4945], ["Ti", 0.1475, 0.682, 0.8352], ["Y", 0.0955, 0.3214, 0.5421], ["O", 0.7131, 0.6958, 0.2984], ["O", 0.8671, 0.4715, 0.3944], ["Ti", 0.1399, 0.1432, 0.7261], ["Y", 0.8801, 0.1939, 0.6936], ["Y", 0.6044, 0.6664, 0.3892], ["O", 0.418, 0.8639, 0.5842], ["O", 0.3878, 0.2048, 0.3792], ["O", 0.9958, 0.6722, 0.7963], ["O", 0.6973, 0.465, 0.7837], ["O", 0.6602, 0.9657, 0.2893], ["Ti", 0.0186, 0.4326, 0.403], ["O", 0.9877, 0.0789, 0.3045], ["Ti", 0.2018, 0.8054, 0.4279], ["Y", 0.6002, 0.9154, 0.6462], ["O", 0.4798, 0.4083, 0.2284], ["Ti", 0.9102, 0.4816, 0.7662], ["N", 0.8849, 0.2544, 0.3632], ["N", 0.0381, 0.4692, 0.8206], ["O", 0.4898, 0.5439, 0.5647], ["O", 0.2413, 0.1537, 0.7843], ["O", 0.3266, 0.8124, 0.2882], ["Ti", 0.2012, 0.8875, 0.3036], ["Y", 0.5851, 0.2244, 0.6843], ["O", 0.6425, 0.264, 0.4262], ["O", 0.1142, 0.1147, 0.4146], ["Y", 0.7089, 0.9842, 0.4611], ["O", 0.9087, 0.4743, 0.6023], ["Y", 0.7421, 0.2702, 0.5476], ["O", 0.3963, 0.0883, 0.6281], ["O", 0.3093, 0.7053, 0.8022], ["O", 0.3608, 0.8727, 0.6946], ["Ti", 0.4496, 0.382, 0.5192], ["O", 0.1954, 0.5509, 0.564], ["O", 0.2186, 0.9564, 0.5633], ["Y", 0.4762, 0.944, 0.7811], ["Ti", 0.644, 0.5929, 0.7566], ["O", 0.1227, 0.6432, 0.373], ["N", 0.1195, 0.969, 0.6767], ["O", 0.0558, 0.7249, 0.263], ["Ti", 0.7129, 0.4687, 0.445], ["Ti", 0.2131, 0.0877, 0.6208], ["O", 0.6636, 0.8535, 0.5656], ["O", 0.4589, 0.4629, 0.3347], ["N", 0.0638, 0.5403, 0.7151], ["O", 0.6484, 0.9887, 0.8465], ["O", 0.1971, 0.4613, 0.3812], ["N", 0.0563, 0.8592, 0.349], ["O", 0.8828, 0.9121, 0.5022], ["Y", 0.7196, 0.6924, 0.5212], ["Ti", 0.1225, 0.5222, 0.6432], ["Y", 0.8849, 0.6325, 0.3331], ["Y", 0.4507, 0.4859, 0.6578], ["O", 0.8806, 0.6496, 0.6996], ["Ti", 0.4265, 0.0634, 0.5354], ["Ti", 0.4652, 0.1065, 0.4052], ["O", 0.1509, 0.7171, 0.9065], ["O", 0.6595, 0.9987, 0.7286], ["O", 0.8428, 0.7167, 0.5983], ["Y", 0.4804, 0.2834, 0.2976], ["O", 0.1304, 0.7156, 0.6258], ["O", 0.4576, 0.716, 0.341], ["N", 0.534, 0.4712, 0.4534], ["O", 0.8364, 0.0076, 0.6419], ["O", 0.0708, 0.0953, 0.5752], ["O", 0.7951, 0.3181, 0.7276], ["O", 0.3177, 0.9272, 0.3693], ["O", 0.2625, 0.7265, 0.4756], ["O", 0.2673, 0.0673, 0.2693], ["O", 0.2985, 0.5577, 0.6702], ["O", 0.7163, 0.4111, 0.3072], ["Y", 0.237, 0.501, 0.759], ["O", 0.2328, 0.8911, 0.8064], ["O", 0.5796, 0.0579, 0.5101], ["Ti", 0.5042, 0.9355, 0.3283], ["N", 0.7903, 0.5117, 0.5114], ["N", 0.0207, 0.9873, 0.8681], ["H", 0.0849, 0.6861, 0.2339], ["H", 0.764, 0.7954, 0.2903], ["H", 0.1906, 0.0821, 0.259], ["H", 0.5053, 0.3975, 0.1919], ["H", 0.0172, 0.0043, 0.909], ["H", 0.002, 0.4078, 0.8548], ["H", 0.6314, 0.9984, 0.8844], ["H", 0.227, 0.7441, 0.9322]]}, "structure_after_r2scan": {"lattice_angstrom": [[11.0, 0.0, 0.0], [-5.5, 9.526, 0.0], [0.0, 0.0, 24.505]], "sites_fractional": [["Mo", 0.1561, 0.6269, 0.0685], ["S", 0.8224, 0.2926, 0.0039], ["S", 0.8239, 0.2939, 0.1317], ["Mo", 0.3231, 0.9615, 0.0685], ["S", 0.9894, 0.6258, 0.0044], ["S", 0.989, 0.6265, 0.1317], ["Mo", 0.1553, 0.1261, 0.0665], ["S", 0.8231, 0.794, 0.0038], ["S", 0.8236, 0.7943, 0.1316], ["Mo", 0.3221, 0.4598, 0.0681], ["S", 0.9883, 0.1269, 0.0035], ["S", 0.9905, 0.1272, 0.1312], ["Mo", 0.4913, 0.795, 0.0695], ["S", 0.1565, 0.4615, 0.0041], ["S", 0.1554, 0.4594, 0.1319], ["Mo", 0.4883, 0.2933, 0.0669], ["S", 0.1565, 0.9588, 0.0035], ["S", 0.1549, 0.9606, 0.1313], ["Mo", 0.657, 0.6281, 0.0678], ["S", 0.3222, 0.2946, 0.0031], ["S", 0.3193, 0.2902, 0.1302], ["Mo", 0.8231, 0.9606, 0.0678], ["S", 0.4896, 0.6284, 0.005], ["S", 0.49, 0.6268, 0.1324], ["Mo", 0.656, 0.1274, 0.0683], ["S", 0.3265, 0.7951, 0.0068], ["S", 0.3226, 0.7946, 0.1328], ["Mo", 0.8242, 0.4599, 0.0674], ["S", 0.4892, 0.1264, 0.004], ["S", 0.4894, 0.129, 0.132], ["Mo", 0.9894, 0.793, 0.0677], ["S", 0.6568, 0.4612, 0.0036], ["S", 0.6585, 0.4601, 0.1293], ["Mo", 0.9898, 0.2938, 0.0676], ["S", 0.6555, 0.9603, 0.0047], ["S", 0.6584, 0.9624, 0.1325], ["N", 0.558, 0.1444, 0.3276], ["O", 0.9502, 0.0283, 0.7392], ["O", 0.0426, 0.3436, 0.6298], ["Ti", 0.8216, 0.5716, 0.6326], ["Y", 0.8727, 0.8568, 0.676], ["Ti", 0.733, 0.3046, 0.3546], ["Ti", 0.8206, 0.0839, 0.3266], ["O", 0.6893, 0.1604, 0.6327], ["Y", 0.421, 0.7119, 0.532], ["Ti", 0.8634, 0.0182, 0.5637], ["O", 0.0631, 0.7992, 0.4688], ["O", 0.5448, 0.9772, 0.402], ["Y", 0.812, 0.9619, 0.8117], ["Y", 0.4796, 0.6003, 0.2657], ["O", 0.7145, 0.7485, 0.8007], ["Y", 0.2997, 0.3441, 0.407], ["O", 0.7819, 0.659, 0.4109], ["O", 0.5795, 0.7624, 0.4667], ["O", 0.2756, 0.2609, 0.6627], ["O", 0.6378, 0.4412, 0.648], ["Ti", 0.9953, 0.0037, 0.3645], ["N", 0.8074, 0.9594, 0.3803], ["Y", 0.4754, 0.3104, 0.8092], ["Y", 0.1219, 0.7851, 0.7231], ["O", 0.3286, 0.0229, 0.4645], ["O", 0.0161, 0.438, 0.476], ["O", 0.2613, 0.5525, 0.2684], ["Ti", 0.1949, 0.0388, 0.8417], ["O", 0.4956, 0.1556, 0.7657], ["N", 0.2631, 0.301, 0.5003], ["Ti", 0.3024, 0.8969, 0.6279], ["O", 0.3456, 0.1597, 0.8779], ["N", 0.4528, 0.481, 0.7574], ["Ti", 0.2657, 0.6368, 0.3292], ["N", 0.507, 0.2589, 0.5397], ["N", 0.8623, 0.1618, 0.5292], ["Y", 0.0458, 0.6335, 0.5303], ["O", 0.6438, 0.6968, 0.686], ["O", 0.1015, 0.2945, 0.7364], ["Y", 0.119, 0.0287, 0.4945], ["Ti", 0.1452, 0.6922, 0.8363], ["Y", 0.0951, 0.3315, 0.5419], ["O", 0.7088, 0.7055, 0.2995], ["O", 0.8671, 0.4847, 0.3933], ["Ti", 0.1449, 0.1583, 0.7246], ["Y", 0.8884, 0.2052, 0.6929], ["Y", 0.5994, 0.6722, 0.3902], ["O", 0.4236, 0.8754, 0.5864], ["O", 0.3863, 0.2139, 0.3788], ["O", 0.9946, 0.6763, 0.7955], ["O", 0.6939, 0.4684, 0.7796], ["O", 0.654, 0.9683, 0.2879], ["Ti", 0.0183, 0.4455, 0.4026], ["O", 0.9839, 0.0948, 0.3031], ["Ti", 0.2094, 0.8186, 0.43], ["Y", 0.603, 0.926, 0.6486], ["O", 0.4794, 0.4211, 0.2269], ["Ti", 0.9168, 0.4866, 0.7662], ["N", 0.8827, 0.2677, 0.3617], ["N", 0.0441, 0.4802, 0.8226], ["O", 0.4922, 0.5533, 0.5644], ["O", 0.2467, 0.1653, 0.7824], ["O", 0.3271, 0.8251, 0.2879], ["Ti", 0.196, 0.8964, 0.3035], ["Y", 0.5913, 0.2409, 0.6879], ["O", 0.6415, 0.2744, 0.4248], ["O", 0.1132, 0.1248, 0.4146], ["Y", 0.7082, 0.9953, 0.4608], ["O", 0.9113, 0.4844, 0.602], ["Y", 0.7394, 0.2809, 0.5499], ["O", 0.3994, 0.0998, 0.6301], ["O", 0.3061, 0.7179, 0.8025], ["O", 0.3658, 0.8847, 0.6965], ["Ti", 0.4495, 0.3918, 0.5189], ["O", 0.1971, 0.561, 0.5643], ["O", 0.2216, 0.9663, 0.5638], ["Y", 0.4737, 0.9527, 0.7822], ["Ti", 0.6471, 0.6022, 0.755], ["O", 0.1252, 0.6577, 0.3743], ["N", 0.1234, 0.979, 0.6766], ["O", 0.055, 0.7246, 0.2638], ["Ti", 0.7141, 0.4794, 0.445], ["Ti", 0.2161, 0.0973, 0.621], ["O", 0.663, 0.8606, 0.5665], ["O", 0.453, 0.4704, 0.3349], ["N", 0.065, 0.5471, 0.715], ["O", 0.6345, 0.9849, 0.8495], ["O", 0.1947, 0.471, 0.3801], ["N", 0.0467, 0.8725, 0.3435], ["O", 0.8815, 0.9231, 0.5009], ["Y", 0.7229, 0.7036, 0.5208], ["Ti", 0.13, 0.5337, 0.643], ["Y", 0.8809, 0.6438, 0.3328], ["Y", 0.4548, 0.4959, 0.6568], ["O", 0.8857, 0.6632, 0.6983], ["Ti", 0.4265, 0.0727, 0.5357], ["Ti", 0.4647, 0.1149, 0.4052], ["O", 0.1544, 0.7355, 0.9084], ["O", 0.6662, 0.9962, 0.7346], ["O", 0.8492, 0.7297, 0.597], ["Y", 0.4764, 0.2913, 0.2976], ["O", 0.1364, 0.7262, 0.6274], ["O", 0.4541, 0.7243, 0.3417], ["N", 0.5323, 0.4785, 0.4523], ["O", 0.8349, 0.0171, 0.6411], ["O", 0.0696, 0.1016, 0.575], ["O", 0.797, 0.3163, 0.7329], ["O", 0.3113, 0.9387, 0.3685], ["O", 0.2686, 0.7383, 0.4776], ["O", 0.2654, 0.0771, 0.2681], ["O", 0.3047, 0.571, 0.6705], ["O", 0.712, 0.4245, 0.306], ["Y", 0.2445, 0.5142, 0.7597], ["O", 0.2274, 0.9005, 0.8074], ["O", 0.5807, 0.0683, 0.5112], ["Ti", 0.5012, 0.9459, 0.3273], ["N", 0.7903, 0.5202, 0.5114], ["N", 0.0144, 0.0052, 0.8625], ["H", 0.0949, 0.6795, 0.2424], ["H", 0.7568, 0.8064, 0.2945], ["H", 0.1889, 0.0943, 0.26], ["H", 0.5475, 0.432, 0.1995], ["H", 0.0104, 0.0336, 0.9021], ["H", 0.0104, 0.4124, 0.8548], ["H", 0.615, 0.9754, 0.888], ["H", 0.2447, 0.7776, 0.9264]]}, "definitions": "The barrier for holes is the channel's valence edge less the insulator's, and that for electrons is the insulator's conduction edge less the channel's. By our own rule, the glass's valence edge passes over one filled level for every 20 anions, which in oxides usually puts it 0.2 to 0.7 eV under the highest, and with nitrogen can put it further. Its conduction edge passes over up to as many empty levels that are spread over fewer than ten atoms.", "run_times": ["r²SCAN and HSE06 on the channel in our DFT code, 2 runs (3 to 12 atoms): 8 to 30 s each on 16 vCPUs (AMD EPYC, Intel Xeon).", "melt, quench and vibrations of the glass with PET-MAD, 6 runs (104 atoms): 1,486 to 3,245 s each on 4 vCPUs (AMD EPYC).", "r²SCAN relaxation of the glass in our DFT code, 6 runs (104 atoms): 222 to 560 s each on 16 vCPUs (AMD EPYC).", "levels of the glass in our DFT code, once with HSE06 and twice with dielectric-dependent PBE0, 6 runs (104 atoms): 264 to 636 s each on 16 vCPUs (AMD EPYC, Intel Xeon).", "melt and quench of the film with PET-MAD, 16 runs (126 atoms): 1,068 to 2,293 s each on 4 vCPUs (AMD EPYC, Intel Xeon).", "relaxation of the sheet on the film with PET-MAD and D3, 16 runs (162 atoms): 354 to 714 s each on 4 vCPUs (AMD EPYC, Intel Xeon).", "r²SCAN+rVV10 relaxation of the stack in our DFT code, 16 runs (162 atoms): 73 to 143 s each on 16 vCPUs (AMD EPYC, Intel Xeon)."]}